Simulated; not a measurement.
{"formula": "C14H20N2O", "space_group": "P-1", "property": "effective masses", "method": {"name": "r²SCAN+rVV10 without spin–orbit coupling or phonons, as the bare bands' conductivity masses, averaged over each edge's carriers at 300 K", "program": "The DFT code and BoltzTraP2 26.3.1"}, "notes": ["A carrier's mass is the harmonic mean over directions.", "The distance to the next band is the least at one k-point, among the states within 0.1 eV of the edge.", "A density-of-states mass gives the effective density of states at 300 K, and can lie under the conductivity mass where a band isn't parabolic.", "Values are capped at 50 mₑ. A heavier mass is only rough, and the interpolation's noise can make it far too light.", "Coordinates of k are in the reciprocal axes of the conventional cell.", "The remaining notes are on the crystal's structure and ground state.", "In a crystal of molecules, the gap in r²SCAN+rVV10 was typically 35 to 45% narrower than by G₀W₀ in our tests."], "values": {"electron_mass_mₑ": 4.0, "electron_masses_by_direction_mₑ": {"at 14° from a": 1.9, "at 4° from b": 6.7, "at 2° from the normal to the ab plane": 15}, "electron_density_of_states_mass_mₑ": 4.3, "effective_density_of_conduction_states_at_300_K_per_cm3": 2.2e+20, "conduction_bottom_at": "zone-boundary point k = (0.5, 0, 0.5)", "distance_to_the_next_conduction_band_eV": 0.01, "hole_mass_mₑ": 11, "hole_masses_by_direction_mₑ": {"at 6° from c": 5.8, "at 2° from the normal to the bc plane": 11, "at 10° from the normal to the ac plane": "over 50"}, "hole_density_of_states_mass_mₑ": 7.3, "effective_density_of_valence_states_at_300_K_per_cm3": 5e+20, "valence_top_at": "Γ", "distance_to_the_next_valence_band_eV": 0.02}, "structure": {"cell": {"a": 6.371, "b": 9.823, "c": 9.659, "alpha": 85.7, "beta": 71.44, "gamma": 80.37}, "sites": [["C", "2i", 0, 0.2009, 0.2666], ["C", "2i", 0.0143, 0.6828, 0.8472], ["C", "2i", 0.0538, 0.274, 0.3863], ["C", "2i", 0.0508, 0.4252, 0.3299], ["C", "2i", 0.092, 0.8605, 0.1684], ["C", "2i", 0.1349, 0.9475, 0.2785], ["C", "2i", 0.1543, 0.4074, 0.1644], ["C", "2i", 0.1952, 0.5167, 0.6554], ["C", "2i", 0.2375, 0.5879, 0.7807], ["C", "2i", 0.283, 0.2008, 0.3844], ["C", "2i", 0.3255, 0.7883, 0.0846], ["C", "2i", 0.3549, 0.8732, 0.3049], ["C", "2i", 0.4355, 0.7487, 0.2044], ["C", "2i", 0.4895, 0.0159, 0.7347], ["H", "2i", -0.0146, 0.7844, 0.2274], ["H", "2i", 0.0095, 0.2785, 0.0451], ["H", "2i", -0.0056, 0.9606, 0.3807], ["H", "2i", 0.0061, 0.9237, 0.099], ["H", "2i", 0.0614, 0.7327, 0.503], ["H", "2i", 0.1331, 0.485, 0.3818], ["H", "2i", 0.1567, 0.8419, 0.6938], ["H", "2i", 0.1424, 0.5057, 0.1042], ["H", "2i", 0.2196, 0.4043, 0.6675], ["H", "2i", 0.2717, 0.5118, 0.8622], ["H", "2i", 0.3082, 0.5414, 0.5483], ["H", "2i", 0.3278, 0.3561, 0.131], ["H", "2i", 0.3226, 0.7003, 0.023], ["H", "2i", 0.3303, 0.8427, 0.419], ["H", "2i", 0.3786, 0.6452, 0.7405], ["H", "2i", 0.3729, 0.029, 0.8455], ["H", "2i", 0.3777, 0.6559, 0.2643], ["H", "2i", 0.3818, 0.2731, 0.8379], ["H", "2i", 0.4177, 0.861, 0.0069], ["H", "2i", 0.3977, 0.0138, 0.6572], ["O", "2i", 0.3909, 0.221, 0.4639], ["N", "2i", 0.1866, 0.0858, 0.2145], ["N", "2i", 0.3576, 0.1113, 0.272]], "relaxed_in": "r²SCAN+rVV10", "starting_structure": "a measured one from the Crystallography Open Database"}, "ground_state": {"method": "r²SCAN+rVV10", "program": "dft", "energy_above_hull_meV_per_atom": 148, "magnetic_order": "none"}, "notes_on_the_results": {"notes": ["Holes, whose edge lies at Γ: 5.85 mₑ at 6° from c, 11.4 at 2° from the normal to the bc plane and 53 at 10° from the normal to the ac plane, with a harmonic mean of 10.8. Their density-of-states mass, with all bands and valleys, is 7.33 mₑ. At the edge's own wavevector, the next band lies 0.19 eV lower. Among the states within 0.1 eV of the edge, that vertical distance falls to about 0.02 eV.", "The remaining notes are on the crystal's structure and ground state.", "Its volume ends 6% smaller than in the measured structure from which it began. The calculation leaves out thermal and zero-point expansion."], "on_the_method": {"known_error": "We have no test on crystals of molecules or on bands as narrow as its electrons' and holes', whose masses depend strongly on the functional, and whose real carriers often hop as small polarons."}}, "run_times": {"this_property": ["r²SCAN+rVV10 single point with band energies, 5 runs (74 atoms, 18 k-points): from 33 s (bands at 294 k-points) to 88 s (bands at 156 k-points) on 16 vCPUs, summing to 4.8 min.", "BoltzTraP2, band interpolation and Boltzmann transport (74 atoms, 4 bands, 468 irreducible k-points): 5 s on 4 vCPUs (AMD EPYC).", "Together these used 77 vCPU-minutes."]}}